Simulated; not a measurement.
{"property": "energy of a planar fault", "host": "ZnS", "host_structure": "zinc-blende", "fault": "coherent twin boundary on (1 1 1)", "condition": "+2% of biaxial strain", "series": ["The coherent twin boundary on (1 1 1) in zinc-blende ZnS, by biaxial strain"], "definition": "The energy is the excess over the perfect crystal, for each unit of the fault's area. The twin is a rotated one, which keeps the crystal's polarity. The strain lies in the fault's plane, and the crystal is free along the normal.", "method": "r²SCAN, with plane waves and PAW, in a periodic cell of 44 atoms with no vacuum, and two boundaries in its 68 Å. The stacking defines the structure, so none was searched for. The atoms and the cell relaxed along the normal, keeping the threefold symmetry. The plane waves faded out smoothly about a cutoff of 360 eV, with Gaussian smearing of 0.01 eV, and energies are taken to zero width. It was relaxed on 7×7×1 k-points, and its energy is on 12×12×1. The DFT code's search for lower electronic states ran on each final structure, and included magnetic ones. HSE06, PBEsol and LDA repeated it as single points on r²SCAN's structures, at 300, 300 and 300 eV. The structures were scaled by 0.994 for PBEsol and 0.983 for LDA, which brings the pure host to that functional's own volume. HSE06 took the coarser mesh, and its energies add r²SCAN's change from that to the finer one. TASK gave band edges alone. There is no spin–orbit coupling, and no vibration or temperature. Neighbours are listed out to 2.85 Å, or to 1.22 times the nearest one's distance if that is more.", "known_errors": "Against measured intrinsic, I2 and single Shockley faults in 20 semiconductors, the median error was 10% (6 mJ/m²) in r²SCAN, 11% in HSE06, 18% in PBEsol and 29% in LDA. r²SCAN missed by a factor of 1.7 to 4.6 in ZnO, where it was low, and in GaN, InN, BeO, ZnS and ZnSe, where it was high. Other stackings' energies weren't checked. Cells half as long again moved 14 faults' energies by 1.2 mJ/m² (0.5%) on average, and at most by 9 (2.5%). The effect of strain or of carriers hasn't been checked against measurements.", "fault_energy_mJ_per_m2": {"r2SCAN": 7.8, "HSE06": 3.5, "PBEsol": 8.3, "LDA": 11.0}, "agreement": "The methods agree on the sign. They span 7.5, or 98% of their mean size.", "band_edges": {"about": "These are one-electron levels of the repeated cell, with no exciton. Each shift is from the perfect crystal's edge, aligned by the atoms' potentials midway between faults, and a narrowing over the gap means that the bands overlap. r²SCAN looked for the edges at the crystal's valleys and along lines of the plane's zone, and the other functionals took its best k-points, which are in the cell's first two reciprocal vectors. A share is a level's within 4 Å of a fault's middle, where 18% of the atoms lie. A level that the fault binds weakly or repels depends on the faults' spacing, and on the field that their steps of potential leave between them. A shift away from the gap comes from the repetition, and a lone fault has none. Against 12 measured falls of an exciton's energy at stacking faults, HSE06's narrowing had a median error of 23% (0.03 eV). It was within 15% for six of seven faults in 4H-SiC and 78% too large for the (4,1) fault, and 31 to 52% too small in GaN, ZnO and GaAs. Other boundaries' levels weren't checked. Cells half as long again moved five narrowings by 0.02 eV (14%) on average, and more than doubled 3C-SiC's, which is polar.", "HSE06": {"perfect_gap_eV": 3.122, "narrowing_eV": -0.015, "last_filled_level": {"shift_eV": -0.005, "share_near_a_fault": 0.17, "k_in_the_plane": [0.0, 0.0]}, "first_empty_level": {"shift_eV": 0.01, "share_near_a_fault": 0.15, "k_in_the_plane": [0.0, 0.0]}}, "r2SCAN": {"perfect_gap_eV": 2.463, "narrowing_eV": -0.015, "last_filled_level": {"shift_eV": -0.005, "share_near_a_fault": 0.18, "k_in_the_plane": [0.0, 0.0]}, "first_empty_level": {"shift_eV": 0.01, "share_near_a_fault": 0.16, "k_in_the_plane": [0.0, 0.0]}}, "TASK": {"perfect_gap_eV": 3.64, "narrowing_eV": -0.018, "last_filled_level": {"shift_eV": -0.005, "share_near_a_fault": 0.18, "k_in_the_plane": [0.0, 0.0]}, "first_empty_level": {"shift_eV": 0.012, "share_near_a_fault": 0.14, "k_in_the_plane": [0.0, 0.0]}}, "agreement_on_the_narrowing": "The methods agree on the sign. They span 0.003, or 19% of their mean size."}, "rise_in_an_electron's_potential_energy_across_the_fault_towards_the_cation_face_eV": {"r2SCAN": 0.024, "HSE06": 0.028, "PBEsol": 0.021, "LDA": 0.016}, "at_the_fault_r2SCAN": {"energy_for_each_cell_of_the_plane_meV": 6.3, "area_of_that_cell_ang2": 13.09, "on_the_coarser_mesh_mJ_per_m2": 7.8, "expansion_along_the_normal_ang": 0.011, "layers_by_cubic_or_hexagonal_stacking": "ccccchcccccccccchccccc", "nearest_inequivalent_atoms": [{"element": "S", "height_ang": -4.99, "stacking": "cubic", "neighbours_ang": "1 Zn at 2.339, 3 Zn at 2.362", "bader_charge_e": -0.97}, {"element": "Zn", "height_ang": -4.25, "stacking": "cubic", "neighbours_ang": "1 S at 2.339, 3 S at 2.362", "bader_charge_e": 0.97}, {"element": "S", "height_ang": -1.91, "stacking": "cubic", "neighbours_ang": "1 Zn at 2.339, 3 Zn at 2.364", "bader_charge_e": -0.98}, {"element": "Zn", "height_ang": -1.17, "stacking": "hexagonal", "neighbours_ang": "1 S at 2.343, 3 S at 2.364", "bader_charge_e": 0.97}, {"element": "S", "height_ang": 1.17, "stacking": "hexagonal", "neighbours_ang": "1 Zn at 2.343, 3 Zn at 2.362", "bader_charge_e": -0.98}, {"element": "Zn", "height_ang": 1.91, "stacking": "cubic", "neighbours_ang": "1 S at 2.339, 3 S at 2.362", "bader_charge_e": 0.98}, {"element": "S", "height_ang": 4.25, "stacking": "cubic", "neighbours_ang": "1 Zn at 2.339, 3 Zn at 2.362", "bader_charge_e": -0.97}, {"element": "Zn", "height_ang": 4.98, "stacking": "cubic", "neighbours_ang": "1 S at 2.339, 3 S at 2.362", "bader_charge_e": 0.97}]}, "perfect_crystal_r2SCAN": {"space_group": "F-43m (216)", "unstrained_cell_to_which_the_indices_refer": {"a_ang": 5.39, "b_ang": 5.39, "c_ang": 5.39, "alpha": 90.0, "beta": 90.0, "gamma": 90.0}, "bulk_modulus_at_fixed_shape_and_sites_GPa": 79, "unstrained_gap_eV": 2.71, "stress_xx_yy_zz_GPa_tension_positive": [3.1, 3.1, 0.0], "atoms": [{"element": "S", "neighbours_ang": "1 Zn at 2.339, 3 Zn at 2.362", "bader_charge_e": -0.97}, {"element": "Zn", "neighbours_ang": "1 S at 2.339, 3 S at 2.362", "bader_charge_e": 0.97}]}, "structure_r2SCAN": {"space_group": "P6_3mc (186)", "cell_ang": [[3.888, 0.0, 0.0], [1.944, 3.367, 0.0], [0.0, 0.0, 67.661]], "atoms_ang": ["Zn 0.000 0.000 -0.011", "S 0.000 0.000 2.328", "Zn 3.888 2.245 3.063", "S 3.888 2.245 5.403", "Zn 1.944 1.122 6.138", "S 1.944 1.122 8.477", "Zn 0.000 0.000 9.212", "S 0.000 0.000 11.552", "Zn 3.888 2.245 12.286", "S 3.888 2.245 14.626", "Zn 1.944 1.122 15.368", "S 1.944 1.122 17.711", "Zn 3.888 2.245 18.447", "S 3.888 2.245 20.786", "Zn 0.000 0.000 21.521", "S 0.000 0.000 23.860", "Zn 1.944 1.122 24.596", "S 1.944 1.122 26.935", "Zn 3.888 2.245 27.670", "S 3.888 2.245 30.010", "Zn 0.000 0.000 30.745", "S 0.000 0.000 33.084", "Zn 1.944 1.122 33.819", "S 1.944 1.122 36.159", "Zn 3.888 2.245 36.894", "S 3.888 2.245 39.233", "Zn 0.000 0.000 39.968", "S 0.000 0.000 42.308", "Zn 1.944 1.122 43.043", "S 1.944 1.122 45.382", "Zn 3.888 2.245 46.117", "S 3.888 2.245 48.456", "Zn 0.000 0.000 49.198", "S 0.000 0.000 51.541", "Zn 3.888 2.245 52.278", "S 3.888 2.245 54.616", "Zn 1.944 1.122 55.352", "S 1.944 1.122 57.691", "Zn 0.000 0.000 58.426", "S 0.000 0.000 60.765", "Zn 3.888 2.245 61.501", "S 3.888 2.245 63.840", "Zn 1.944 1.122 64.575", "S 1.944 1.122 66.915"]}, "run_times": ["r²SCAN relaxation of the perfect crystal, in the DFT code (2 atoms): 7 s on 8 vCPUs (AMD EPYC).", "r²SCAN relaxation of a fault, with single points of it and of the perfect crystal, in the DFT code (44 atoms): 322 s on 16 vCPUs (AMD EPYC 9755).", "HSE06 single points on r²SCAN's structures, in the DFT code (44 atoms): 500 s on 16 vCPUs (AMD EPYC).", "PBEsol search for the perfect crystal's volume, in the DFT code (2 atoms): 4 s on 8 vCPUs (AMD EPYC).", "PBEsol single points on r²SCAN's structures, in the DFT code (44 atoms): 136 s on 16 vCPUs (Intel Xeon).", "LDA search for the perfect crystal's volume, in the DFT code (2 atoms): 4 s on 8 vCPUs (AMD EPYC).", "LDA single points on r²SCAN's structures, in the DFT code (44 atoms): 142 s on 16 vCPUs (Intel Xeon).", "TASK single points on r²SCAN's structures, in the DFT code (44 atoms): 208 s on 16 vCPUs (AMD EPYC)."]}